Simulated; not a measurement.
{"formula": "BaSn5", "space_group": "Immm", "property": "Mössbauer parameters", "of": {"nucleus": "119Sn"}, "method": {"name": "r²SCAN", "program": "dft", "known_error": "In our tests its isomer shifts missed 27 measured ones by 0.12 mm/s on average, and its splittings were typically a quarter off, and too large for tin(II)."}, "notes": ["The parameters are for atoms at rest. Velocities are for the γ ray of 23.87 keV. The splitting has the sign of eQVzz, for the excited level's tabulated quadrupole moment Q of −132 mb (Stone, IAEA, INDC(NDS)-0833, 2021). A site's number counts its element's sites in the structure's order.", "The isomer shift is against CaSnO₃ or SnO₂, from the density at the nucleus by a straight line that is fitted to the measured shifts of 27 sites. How well it ranks similar crystals hasn't been tested.", "Spin–orbit coupling is left out, which can move the gradients at and beside Sn. In our tests it moved some heavy elements' by next to nothing, and Bi's in Bi₂Se₃ by over half.", "The remaining notes are on the crystal's structure and ground state.", "r²SCAN puts grey tin, the reference for Sn, about 0.1 eV per atom too far below white tin, the metal (against the real difference in Mehl et al., arXiv:2010.07168). So a metal's formation energy can be about 0.1 eV too high for each Sn atom, as our fit to measured intermetallics also finds, with a wide scatter. That changes its energy above the hull only where elemental Sn is a competing phase."], "caution": "The crystal's structure or ground state is in some doubt; see the notes after the results.", "values": {"sites": {"Sn1": {"isomer_shift_mm_per_s": 2.73, "quadrupole_splitting_mm_per_s": 1.19, "Vzz_1e21_V_per_m2": -14.2, "asymmetry": 0.25, "Vzz_axis": "along b"}, "Sn2": {"isomer_shift_mm_per_s": 2.4, "quadrupole_splitting_mm_per_s": 0.95, "Vzz_1e21_V_per_m2": -10.3, "asymmetry": 0.8, "Vzz_axis": "at 22° to its shortest bond (to Sn)"}}, "mean_isomer_shift_mm_per_s": 2.47}, "structure": {"cell": {"a": 4.538, "b": 7.425, "c": 11.032}, "sites": [["Ba", "2a", 0, 0, 0], ["Sn", "2d", 0.5, 0, 0.5], ["Sn", "8l", 0, 0.1971, 0.3335]], "relaxed_in": "r²SCAN", "starting_structure": "a calculated one from the Alexandria database"}, "ground_state": {"method": "r²SCAN", "program": "dft", "energy_above_hull_meV_per_atom": 61, "magnetic_order": "none"}, "notes_on_the_results": {"notes": ["By Löwdin's projections, Sn1's valence shell holds 1.61 s and 2.32 p electrons, of which the p orbital along the axis of Vzz holds 0.89 electrons, and the two across it 0.72 each on average; Sn2's valence shell holds 1.50 s and 2.54 p electrons, of which the p orbital along the axis of Vzz holds 0.92 electrons, and the two across it 0.81 each on average. These counts move charge from anions to cations, so they compare only between sites with like neighbours, and to about 0.03 electron. In our tests an imbalance of under 0.2 electron followed the gradient poorly. In a few test crystals an s electron was worth about +3.6 mm/s of shift, and a p electron −0.4.", "The remaining notes are on the crystal's structure and ground state.", "Another structure of this formula, one built by analogy with a form of BaGe₅, in space group Imma, lies 13 meV per atom below the crystal."]}, "run_times": {"this_property": ["r²SCAN single point with electric field gradients, 2 runs (6 atoms): 8 s (1,080 k-points) and 15 s (2,304 k-points) on 16 vCPUs (AMD EPYC).", "r²SCAN single point (6 atoms, 540 k-points): 22 s on 4 vCPUs (Intel Xeon).", "Together these used 7.6 vCPU-minutes."]}}